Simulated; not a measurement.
{"formula": "Pt6Cu5B", "space_group": "Immm", "property": "orbital make-up of the electronic states", "method": {"name": "r²SCAN, with Löwdin's projections of the states", "program": "our DFT code", "known_error": "In our tests on 61 crystals, our DFT code and VASP agreed within 0.05 eV on a centre and 1 point on a share nine times in ten, but another choice of orbitals often changes a share by 10 to 60% of itself, and typically moves a centre by 0.1 eV, or by 0.3 for an early metal's d and 0.7 for a metal's p."}, "notes": ["Our DFT code projects the states on free atoms' orbitals, made orthogonal by Löwdin's method, and our own script averages over energy, so counts and shares are approximate.", "A shell's centre is the mean energy of the middle 80% of its filled states, over all its element's atoms, and its marks are the means around their 10% and 90% points. Its count includes its share of the bonds, so a formally empty shell has one too.", "Energies are from the Fermi level, and states are counted down to −12 eV, or −17 for B 2p. A shell may have gaps between its marks, so its centre is a mean and needn't be a level. Weight in a distant band can pull a mark far out, and the centre too.", "Densities of states are of both spins, and are converged to about 5%, except beside narrow peaks and in dips. Those at the Fermi level are averaged over about 0.1 eV, so beside a steep edge they take in its tail.", "The rest of the states lies in shells that aren't named, such as most elements' outer s, or in no orbital, as between the atoms. Most metals' empty p shells aren't projected on, so their neighbours' counts and shares take in part of that weight.", "These states are calculated without spin–orbit coupling, which would split Pt 5d."], "values": {"filled_shells": {"Pt 5d": {"electrons_per_atom": 9.1, "centre_eV": -3.31, "lower_mark_eV": -5.8, "upper_mark_eV": -0.7}, "Cu 3d": {"electrons_per_atom": 9.7, "centre_eV": -2.38, "lower_mark_eV": -4.3, "upper_mark_eV": -0.9}, "B 2p": {"electrons_per_atom": 2.5, "centre_eV": -5.15, "lower_mark_eV": -7.5, "upper_mark_eV": -1.5}}, "states_at_the_fermi_level_per_eV_per_atom": 0.46, "mean_states_per_eV_per_atom_in_ranges_from_the_fermi_level": {"−1.5 to 0 eV": 1.43, "−0.3 to 0 eV": 0.66, "0 to 0.3 eV": 0.37, "0 to 1.5 eV": 0.27}, "shares_at_the_fermi_level_percent": {"Pt 5d": 54, "Cu 3d": 22, "B 2p": 4, "the rest": 21}, "states_at_the_fermi_level_per_eV_per_atom_of_its_element": {"Pt 5d": 0.5, "Cu 3d": 0.24, "B 2p": 0.21}}, "structure": {"cell": {"a": 4.085, "b": 6.658, "c": 11.498}, "sites": [["Pt", "4g", 0, 0.2921, 0], ["Pt", "8l", 0, 0.2166, 0.3441], ["Cu", "2b", 0, 0.5, 0.5], ["Cu", "4i", 0, 0, 0.1508], ["Cu", "4j", 0.5, 0, 0.3016], ["B", "2c", 0.5, 0.5, 0]], "relaxed_in": "r²SCAN", "starting_structure": "a calculated one from the Alexandria database"}, "ground_state": {"method": "r²SCAN", "program": "our DFT code", "energy_above_hull_meV_per_atom": 86, "magnetic_order": "none"}, "notes_on_the_results": {"notes": ["Within 1.5 eV of the Fermi level the density of states, per eV and atom and averaged over about 0.1 eV, is highest (2.05) at −1.20 eV. Within 1.5 eV of the Fermi level it is lowest (0.21) at +0.85 eV."]}, "run_times": {"this_property": ["Our DFT code, r²SCAN single point with density of states (12 atoms, 9×9×9 k-mesh, 17×17×17 k-mesh for the density of states): 1.8 min on 16 vCPUs (Intel Xeon)."]}}